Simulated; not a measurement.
{"formula": "RbCu2Sc3Te6", "space_group": "C2/m", "property": "electric field gradients and quadrupole couplings", "method": {"name": "r²SCAN+rVV10", "program": "dft", "known_error": "In our tests on 74 crystals, 83 quadrupole couplings of various elements lay typically 10% from the measured ones, and within 25% four times in five, though small ones can be far off."}, "notes": ["The gradients are for atoms at rest. Vzz is the tensor's principal value of largest size. A coupling is the size of eQVzz/h, for the isotope's tabulated quadrupole moment Q (Stone, IAEA, INDC(NDS)-0833, 2021). A site's number counts its element's sites in the structure's order.", "Spin–orbit coupling is left out, which can move the gradients at and beside Te. In our tests it moved some heavy elements' by next to nothing, and Bi's in Bi₂Se₃ by over half.", "The remaining notes are on the crystal's structure and ground state.", "r²SCAN+rVV10 puts Cu's and Ag's filled d levels too high, so such a compound's gap is typically 0.6 to 1.1 eV too narrow, and can close.", "With spin–orbit coupling a gap in r²SCAN+rVV10 is usually too narrow, so it needn't be nearer the real one than the gap without."], "caution": "Some of these results are doubtful; see the notes after them.", "values": {"sites": {"Rb": {"Vzz_1e21_V_per_m2": -2.92, "asymmetry": 0.86, "isotope": "87Rb", "quadrupole_coupling_size_MHz": 9.41, "highest_NQR_line_MHz": 5.26}, "Cu": {"Vzz_1e21_V_per_m2": 1.39, "asymmetry": 0.58, "Vzz_axis": "towards a neighbouring Te", "isotope": "63Cu", "quadrupole_coupling_size_MHz": 7.38, "highest_NQR_line_MHz": 3.89}, "Sc1": {"Vzz_1e21_V_per_m2": 1.24, "asymmetry": 0.85, "isotope": "45Sc", "quadrupole_coupling_size_MHz": 6.61, "highest_NQR_line_MHz": 1.31}, "Sc2": {"Vzz_1e21_V_per_m2": -1.4, "asymmetry": 0.25, "isotope": "45Sc", "quadrupole_coupling_size_MHz": 7.45, "highest_NQR_line_MHz": 1.59}, "Te1": {"Vzz_1e21_V_per_m2": 4.43, "asymmetry": 0.08}, "Te2": {"Vzz_1e21_V_per_m2": -18.0, "asymmetry": 0.12}, "Te3": {"Vzz_1e21_V_per_m2": 10.3, "asymmetry": 0.24}}}, "structure": {"cell": {"a": 17.707, "b": 4.131, "c": 10.283, "beta": 113.95}, "sites": [["Rb", "2a", 0, 0, 0], ["Cu", "4i", 0.2726, 0, 0.0824], ["Sc", "2c", 0, 0, 0.5], ["Sc", "4i", 0.2873, 0, 0.364], ["Te", "4i", 0.1396, 0, 0.422], ["Te", "4i", 0.3019, 0, 0.8553], ["Te", "4i", 0.4259, 0, 0.2837]], "relaxed_in": "r²SCAN+rVV10", "starting_structure": "a guess, made by putting other elements into another crystal's structure, and relaxing or resizing it with learned potentials"}, "ground_state": {"method": "r²SCAN+rVV10", "program": "dft", "energy_above_hull_meV_per_atom": 0, "magnetic_order": "none"}, "notes_on_the_results": {"notes": ["By Löwdin's projections, Cu's d orbitals hold 9.81 electrons, and dxy + dx²−y² − (dxz + dyz)/2 − dz² is +0.07, with z along the axis of Vzz. These counts move charge from anions to cations, so they compare only between sites with like neighbours, and to about 0.03 electron. A positive imbalance makes Vzz more positive, but uneven p orbitals, which aren't counted, often outweigh it.", "Where the asymmetry is near 1, Vzz's sign and axis say little."]}, "run_times": {"this_property": ["r²SCAN+rVV10 single point with electric field gradients (12 atoms, 108 k-points): 18 s on 16 vCPUs (Intel Xeon).", "r²SCAN+rVV10 single point (12 atoms, 108 k-points): 20 s on 16 vCPUs (Intel Xeon).", "Together these used 10 vCPU-minutes."]}}